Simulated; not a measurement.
{"formula": "Ba(SCN)Cl", "space_group": "P2_1/m", "property": "band gap under pressure", "method": {"name": "r²SCAN, from cells of slightly less and more volume with the shape and atoms relaxed, at 0 K", "program": "dft", "known_error": "In our tests of r²SCAN on nine mostly stiff crystals without moments, the gap's dE/d ln V was on average 1.0 eV from the measured one and its dE/dP 7 meV per GPa, though a soft crystal's error per GPa can be many times that."}, "notes": ["The remaining notes are on the crystal's structure and ground state.", "The gap in r²SCAN is typically 20 to 30% too narrow, by our tests."], "caution": "Some of these results are doubtful; see the notes after them.", "structure": {"cell": {"a": 5.885, "b": 4.647, "c": 8.723, "beta": 99.24}, "sites": [["Ba", "2e", 0.2101, 0.25, 0.3007], ["C", "2e", 0.3965, 0.25, 0.8461], ["N", "2e", 0.5806, 0.25, 0.8102], ["S", "2e", 0.1413, 0.25, 0.8959], ["Cl", "2e", 0.7472, 0.25, 0.4494]], "relaxed_in": "r²SCAN", "starting_structure": "a measured one from the Crystallography Open Database"}, "values": {"gap_slope_with_pressure_meV_per_GPa": -75.9, "gap_slope_with_log_volume_eV": 2.09, "least_direct_gap_slope_with_log_volume_eV": 0.93, "hydrostatic_bulk_modulus_GPa": 27.5}, "ground_state": {"method": "r²SCAN", "program": "dft", "energy_above_hull_meV_per_atom": 80, "band_gap_eV": 4.5, "magnetic_order": "none"}, "notes_on_the_results": {"notes": ["With 2% less and more volume (steps of 0.02 in ln V), and the shape and atoms relaxed, the pressure changes by +0.58 and −0.52 GPa, which is a bulk modulus of 27.5 GPa. Each 1% of volume changes a by 0.11%, b by 0.22% and c by 0.65%, and the angles too.", "The r²SCAN gap changes by −41 meV when squeezed and by +43 meV when stretched, so dE/d ln V is 2.09 eV and dE/dP is −75.9 meV per GPa.", "The least direct gap changes by −17 meV when squeezed and by +20 meV when stretched, so its dE/d ln V is 0.93 eV and its dE/dP is −33.9 meV per GPa.", "A slope of under 1 eV in the volume is within the method's error, so even its sign is unsure."]}, "run_times": {"this_property": ["r²SCAN relaxation in a fixed cell, 7 runs (10 atoms, 160 k-points): from 11 s (4 steps) to 16 s (5 steps) on 16 vCPUs (AMD EPYC), summing to 93 s.", "r²SCAN single point with band energies, 3 runs (10 atoms, 36 k-points, bands at 46 k-points): 9 to 11 s each on 4 vCPUs (AMD EPYC), summing to 29 s.", "Together these used 27 vCPU-minutes."]}}